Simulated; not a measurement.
{"formula": "Zn2WO4", "space_group": "C2/c", "property": "point defect", "of": {"defect": "Cl on O's site", "site": ["O", "8f", 0.1512, 0.2948, 0.676]}, "method": {"name": "HSE06 supercell at one k-point, with the atoms held where r²SCAN left them after a search in PBEsol, and corrected for its size", "program": "VASP 6.6.1, with our DFT code for the band gap and the permittivities, and pydefect 0.10.1 for the correction"}, "notes": ["The study in r²SCAN has these doubts. A charge more negative than −1 would be unusual for this defect, and isn't counted. Its last electrons may be trapped on the host's atoms beside it. Whether a charge more negative than −1 is stable isn't known, since that turns on an energy that this method can't give. The hybrid ran only on its structures, so a level beside a charge of −2 isn't settled here either.", "Only the nearest neighbours are listed, so longer bonds may be left out.", "The remaining notes are on the crystal's structure and ground state.", "The gap in r²SCAN is typically 20 to 30% too narrow, by our tests."], "caution": "Some of these results are doubtful; see the notes after them.", "values": {"host_band_gap_eV": 1.87, "stable_charges": [1, 0, -1], "further_charges_may_be_stable": true, "transition_levels": [{"charges": "+1/0", "above_valence_band_eV": 0.61, "below_conduction_band_eV": 1.26}, {"charges": "0/-1", "above_valence_band_eV": 0.98, "below_conduction_band_eV": 0.89}]}, "structure": {"cell": {"a": 7.924, "b": 10.906, "c": 4.787, "beta": 115.23}, "sites": [["Zn", "8f", 0.1433, 0.1192, 0.4662], ["W", "4e", 0, 0.6029, 0.25], ["O", "8f", 0.1522, 0.4502, 0.1577], ["O", "8f", 0.1512, 0.2948, 0.676]], "relaxed_in": "r²SCAN", "starting_structure": "a calculated one from the Open Quantum Materials Database"}, "ground_state": {"method": "r²SCAN", "program": "our DFT code", "energy_above_hull_meV_per_atom": 92, "magnetic_order": "none"}, "notes_on_the_results": {"notes": ["Charges from +1 to −3 were calculated, in a supercell of 70 atoms whose images lie 10.2 Å apart. There, at one mean-value k-point, away from Γ, VASP relaxed 20 defect structures with PBEsol, and then, with r²SCAN, the best at each charge that the defect held. A relaxation stops, often at its first step in the second functional, once it is predicted to gain under 4 meV more in the first or 8 meV in the second, and that gain is counted. One that runs out of steps may have up to 50 meV left. The size correction (after Kumagai and Oba) uses a static permittivity of 13 to 31 by axis. Of two sites it is on the one that is lowest at a charge of +1, by 0.64 eV in PBEsol. Its other charges were started only there, and on another site its levels may differ.", "VASP then ran HSE06 on four of the defect's structures and on the perfect cell, with the atoms held. Those are the states that were stable in r²SCAN or might become so, and the hybrid hasn't tested any other charge. The valence-band top is the perfect cell's highest level, moved by r²SCAN's step from its k-point to the true top, and the gap of 1.9 eV is HSE06's by our DFT code. These values leave out spin–orbit coupling, which narrows the ground state's gap by 0.05 eV.", "As the Fermi level rises through the gap, the defect's charge seems to go from +1 to 0, then −1, then −2. (+1/0) lies 0.61 eV above the valence-band top and 1.26 eV below the conduction-band bottom. (0/−1) lies 0.98 eV above the valence-band top and 0.89 eV below the conduction-band bottom. (−1/−2) isn't settled, and came out 1.32 eV above the valence-band top and 0.55 eV below the conduction-band bottom.", "Counting from the valence-band top, the study from r²SCAN's energies, in the same gap, has (+1/0) at 0.74 eV; (0/−1) at 0.90 eV; (−1/−2) at 1.28 eV. Not all of that study's levels are settled.", "At a charge of +1, it has 1 W at 2.28 Å and 2 Zn at 2.64 to 2.73 Å, where O had 1 W at 1.78 Å and 2 Zn at 2.15 to 2.22 Å, and lies 0.3 Å off the site, and one Zn atom has moved 0.9 Å away from the defect's site. At a charge of 0, with one unpaired electron and 82% of the atoms' spin on one W, it has 1 W at 2.34 Å and 2 Zn at 2.53 to 2.69 Å, where O had 1 W at 1.78 Å and 2 Zn at 2.15 to 2.22 Å, and lies 0.3 Å off the site, and one Zn atom has moved 0.9 Å away from the defect's site. At a charge of −1, it has 1 W at 2.43 Å, 2 Zn at 2.46 to 2.65 Å and 1 O at 2.93 Å, where O had 1 W at 1.78 Å, 2 Zn at 2.15 to 2.22 Å and 1 O at 2.77 Å. At a charge of −2, with one unpaired electron and 61% of the atoms' spin on one W, it has 1 W at 2.42 Å, 2 Zn at 2.45 to 2.64 Å and 2 O at 2.94 Å, where O had 1 W at 1.78 Å, 2 Zn at 2.15 to 2.22 Å and 2 O at 2.77 to 3.02 Å, and one Zn atom has moved 0.8 Å away from the defect's site.", "Not every starting structure settled in the search for a distortion that traps a hole at a charge of −1, so a lower state at a charge of 0 may have been missed."], "on_the_method": {"known_error": "Twenty donors' levels were 0.13 eV from measured ones on average, but the eight deeper than 0.1 eV were 0.3 off and the worst 1.2."}}, "run_times": {"this_property": ["Our DFT code, r²SCAN single point (14 atoms, 60 k-points): 7 s on 4 vCPUs (AMD EPYC).", "Our DFT code, HSE06 single point with band energies (14 atoms, 90 k-points, bands at 4 k-points): 2.4 min on 16 vCPUs (AMD EPYC).", "Our DFT code, r²SCAN single point with band energies (14 atoms, 96 k-points, bands at 4 k-points): 11 s on 4 vCPUs (AMD EPYC).", "Our DFT code, r²SCAN DFPT Γ-point phonons, permittivity and Born charges with their ground state (14 atoms, 144 k-points, further k-points of its own for the field's response): 2.7 min on 16 vCPUs (AMD EPYC).", "pydefect, finite-size charge corrections, 32 runs: 2 to 3 s each on 4 vCPUs (AMD EPYC), summing to 72 s.", "Its runs, timed or not, include those on the perfect crystal, and the semilocal search for the defect's structures."]}}